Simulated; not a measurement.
{"formula": "La2ZnGa", "space_group": "P4/mmm", "property": "orbital make-up of the electronic states", "method": {"name": "r²SCAN, with Löwdin's projections of the states", "program": "our DFT code", "known_error": "In our tests on 61 crystals, our DFT code and VASP agreed within 0.05 eV on a centre and 1 point on a share nine times in ten, but another choice of orbitals often changes a share by 10 to 60% of itself, and typically moves a centre by 0.1 eV, or by 0.3 for an early metal's d and 0.7 for a metal's p."}, "notes": ["Our DFT code projects the states on free atoms' orbitals, made orthogonal by Löwdin's method, and our own script averages over energy, so counts and shares are approximate.", "A shell's centre is the mean energy of the middle 80% of its filled states, over all its element's atoms, and its marks are the means around their 10% and 90% points. Its count includes its share of the bonds, so a formally empty shell has one too.", "In our tests against measurement (in arXiv:1505.05245 and arXiv:2007.11150), r²SCAN put the d states of Zn and Cd 1.6 to 3.2 eV too high.", "Energies are from the Fermi level, and states are counted down to −12 eV, or −17 for La 5d, Zn 3d, Ga 4s and Ga 4p. A shell may have gaps between its marks, so its centre is a mean and needn't be a level. Weight in a distant band can pull a mark far out, and the centre too.", "Densities of states are of both spins, and are converged to about 5%, except beside narrow peaks and in dips. Those at the Fermi level are averaged over about 0.1 eV, so beside a steep edge they take in its tail.", "The rest of the states lies in shells that aren't named, such as most elements' outer s, or in no orbital, as between the atoms. Most metals' empty p shells aren't projected on, so their neighbours' counts and shares take in part of that weight.", "The d shell of La is wide enough to take in part of the neighbours' states, so its weight in the filled states and at the Fermi level can be too high.", "The f shell of La is empty in the free atom, so its count is mixed in from other states, and its weight in the filled states and at the Fermi level depends much on the projection."], "caution": "The crystal's structure or ground state is in some doubt; see the notes after the results.", "structure": {"cell": {"a": 3.743, "c": 7.631}, "sites": [["La", "2g", 0, 0, 0.2532], ["Zn", "1c", 0.5, 0.5, 0], ["Ga", "1d", 0.5, 0.5, 0.5]], "relaxed_in": "r²SCAN", "starting_structure": "a calculated one from the Alexandria database"}, "values": {"filled_shells": {"La 5d": {"electrons_per_atom": 2.4, "centre_eV": -1.7, "lower_mark_eV": -5.2, "upper_mark_eV": -0.2}, "La 4f": {"electrons_per_atom": 0.2, "centre_eV": -0.93, "lower_mark_eV": -3.6, "upper_mark_eV": -0.1}, "Zn 3d": {"electrons_per_atom": 9.9, "centre_eV": -7.21, "lower_mark_eV": -7.3, "upper_mark_eV": -7.1}, "Ga 4s": {"electrons_per_atom": 1.2, "centre_eV": -5.88, "lower_mark_eV": -6.6, "upper_mark_eV": -4.1}, "Ga 4p": {"electrons_per_atom": 2.0, "centre_eV": -1.38, "lower_mark_eV": -3.2, "upper_mark_eV": -0.3}}, "states_at_the_fermi_level_per_eV_per_atom": 0.97, "mean_states_per_eV_per_atom_in_ranges_from_the_fermi_level": {"−1.5 to 0 eV": 0.81, "−0.3 to 0 eV": 0.89, "0 to 0.3 eV": 0.92, "0 to 1.5 eV": 1.06}, "shares_at_the_fermi_level_percent": {"La 5d": 62, "Ga 4p": 16, "La 4f": 8, "Ga 4s": 1, "the rest": 13}, "states_at_the_fermi_level_per_eV_per_atom_of_its_element": {"La 5d": 1.19, "La 4f": 0.15, "Zn 3d": 0.018, "Ga 4s": 0.049, "Ga 4p": 0.6}}, "ground_state": {"method": "r²SCAN", "program": "our DFT code", "energy_above_hull_meV_per_atom": 41, "magnetic_order": "none"}, "notes_on_the_results": {"notes": ["Within 1.5 eV of the Fermi level the density of states, per eV and atom and averaged over about 0.1 eV, is highest (2.16) at +1.05 eV. Within 1.5 eV of the Fermi level it is lowest (0.20) at +0.45 eV.", "The remaining notes are on the crystal's structure and ground state.", "Another structure of this formula, one from the Materials Project in space group Fm-3m, lies 16 meV per atom below the crystal."]}, "run_times": {"this_property": ["Our DFT code, r²SCAN single point with density of states (4 atoms, 500 k-points, 2,916-point k-mesh for the density of states): 53 s on 4 vCPUs (Intel Xeon)."]}}